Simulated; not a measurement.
{"formula": "LaCo3Si2", "space_group": "P6/mmm", "property": "plasma frequency and Fermi velocity", "method": {"name": "r²SCAN", "program": "The DFT code and BoltzTraP2 26.3.1", "known_error": "In our tests on 28 metals, its plasma frequencies missed the measured ones by 13% in the median and were mostly too high, most of all in the magnets Fe and FeSn, at 1.7 and 2.6 times the measured."}, "notes": ["BoltzTraP2 interpolated the bands from 1220 irreducible k-points. The sums over the Fermi surface are at 300 K, without spin–orbit coupling. The plasma frequency is Drude's, unscreened. All electrons are taken to have one mean free path λ, which isn't calculated. Correlations that make electrons heavier are left out.", "The remaining notes are on the crystal's structure and ground state.", "r²SCAN puts the magnetic metals Cr, Fe and Co too low in energy beside many of their compounds, so one that has been made can seem unstable, most of all where that element is among its competing phases."], "caution": "The crystal's structure or ground state is in some doubt; see the notes after the results.", "values": {"plasma_frequency_eV": 4.1, "rms_fermi_velocity_1e5_m_per_s": 5.47, "resistivity_times_mean_free_path_1e-16_ohm_m2": 16.4, "lowest_plasma_frequency_eV": 2.49, "highest_plasma_frequency_eV": 6.17, "resistivity_times_mean_free_path_along_best_axis_1e-16_ohm_m2": 7.64, "resistivity_times_mean_free_path_along_worst_axis_1e-16_ohm_m2": 38.6}, "structure": {"cell": {"a": 5.36, "c": 3.436}, "sites": [["La", "1a", 0, 0, 0], ["Co", "3g", 0.5, 0, 0.5], ["Si", "2c", "1/3", "2/3", 0]], "relaxed_in": "r²SCAN", "starting_structure": "a calculated one from the Alexandria database"}, "ground_state": {"method": "r²SCAN", "program": "dft", "energy_above_hull_meV_per_atom": 73, "magnetic_order": "none"}, "notes_on_the_results": {"notes": ["The plasma frequency is 2.49 eV in the ab plane and 6.17 along c, with a root mean square of 4.10. On their own k-mesh, these sums have 0.31 states per eV and atom at the Fermi level.", "The resistivity times λ is 38.6 × 10⁻¹⁶ Ω m² in the ab plane and 7.64 along c, with a harmonic mean of 16.4.", "The remaining notes are on the crystal's structure and ground state.", "Another structure of this formula, one built by analogy with a form of ErCo₃Si₂, in space group Imma, lies 36 meV per atom below the crystal."]}, "run_times": {"this_property": ["r²SCAN single point with band energies, 5 runs (6 atoms, 768 k-points): from 10 s (bands at 96 k-points) to 18 s (bands at 320 k-points) on 4 vCPUs (AMD EPYC), summing to 71 s.", "r²SCAN single point with band energies, 2 runs (6 atoms, 768 k-points): 8 s (bands at 462 k-points) and 10 s (bands at 1,220 k-points) on 16 vCPUs (AMD EPYC).", "BoltzTraP2, band interpolation and Boltzmann transport, 4 runs (6 atoms, 6 bands): from 5 s (96 irreducible k-points) to 19 s (1,220 irreducible k-points) on 4 vCPUs (AMD EPYC), summing to 36 s.", "Together these used 12 vCPU-minutes."]}}